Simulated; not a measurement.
{"material": "amorphous Y₀.₇Si₀.₃O₁.₄₁N₀.₁₆ on GaN", "family": "amorphous insulators on GaN and silicon carbide", "design": {"channel": "GaN", "host": "Y", "guest": "Si", "share": 0.3, "nitrogen": 0.1}, "what": "one periodic stack of amorphous Y₀.₇Si₀.₃O₁.₄₁N₀.₁₆ and GaN(0001), with two interfaces", "formula": "Ga120Y30H18N128O68Si13", "method": "Quenched from the melt with the learned potential PET-MAD, and partly relaxed in r²SCAN with the channel's inner planes held. The barriers use this stack's line-up, HSE06 edges for the channel, and dielectric-dependent PBE0 edges for the vibrating glass. The channel is two mirrored halves, whose backs are capped with hydrogen and face each other across a gap.", "check_against_measurements": {"summary": "Barriers for holes were compared with 18 photoemission values from three groups, mostly of simple oxides on GaN. A change of insulator within one group's values was 0.63 eV off, against 1.03 eV for predicting no change, but among the metal oxides alone it was hardly better than predicting no change. Barriers for electrons failed the same check (1.6 eV off, no better than no change), and oxynitrides, the interface's own dipole and the other properties are unchecked.", "properties": {"barrier for holes": {"bar": "missed, with an error in a change of 0.63 eV, where 0.5 was allowed and predicting no change gives 1.03", "least_change_taken_as_resolved": "0.65 eV"}}, "failed": {"barrier for electrons": "an error in a change of 1.63 eV, against a bar of 0.50 and 1.60 for predicting no change"}}, "known_limit": "Against 12 measured cases on GaN and SiC, ten of this method's conduction edges were within about 0.8 eV, as often high as low. MgO's was about 3 eV too low, and that of an oxide of Al and Ti 1.5 eV too high. So a change in the barrier for electrons between insulators was no better than predicting none.", "caveats": ["By our own rule, a cell is partly crystallised if its cations' strongest Bragg peak is over half a perfect crystal's. Glassy ones have 0.15 to 0.4 of it, and some lie between.", "The hybrid's gaps of these glasses can miss those of real films by about 2 eV either way. Silica's is 9.9 eV against a measured 8.9 (Afanas'ev and Stesmans, 2000), and MgO's barriers on GaN are 2.3 eV for holes and 0.1 for electrons, against a measured 1.2 and 2.8 (Supardan and colleagues, 2019)."], "quench_ps": 13.8, "partly_crystallised": false, "strongest_bragg_peak_of_the_cations": 0.199, "barriers_ev": {"electrons": 2.053, "holes": 0.499}, "r2scan_gap_at_one_k_point_ev": 1.921, "largest_force_left_ev_angstrom": 0.083, "structure_from_learned_potential": {"lattice_angstrom": [[9.567, 5.524, 0.0], [-9.567, 5.524, 0.0], [0.0, 0.0, 45.884]], "sites_fractional": [["Ga", 0.9968, 0.4946, 0.6104], ["Ga", 0.1697, 0.8294, 0.6118], ["Ga", 0.9987, 0.9982, 0.6131], ["Ga", 0.1691, 0.3274, 0.6105], ["Ga", 0.3309, 0.657, 0.6107], ["Ga", 0.3387, 0.1652, 0.6117], ["Ga", 0.4987, 0.4951, 0.6156], ["Ga", 0.6681, 0.8305, 0.6154], ["Ga", 0.4993, 0.9952, 0.6095], ["Ga", 0.6659, 0.3288, 0.6066], ["Ga", 0.8356, 0.6653, 0.6099], ["Ga", 0.8325, 0.1629, 0.611], ["N", 0.1658, 0.6608, 0.5975], ["N", 0.334, 0.9962, 0.5972], ["N", 0.1671, 0.1599, 0.5978], ["N", 0.3353, 0.4944, 0.5969], ["N", 0.5001, 0.8267, 0.5989], ["N", 0.5001, 0.3343, 0.597], ["N", 0.6655, 0.6642, 0.5996], ["N", 0.8309, 0.9951, 0.5986], ["N", 0.6674, 0.1603, 0.5955], ["N", 0.8328, 0.4981, 0.5958], ["N", 0.0037, 0.8339, 0.5984], ["N", 0.0003, 0.3283, 0.5982], ["Ga", 0.1669, 0.6662, 0.5549], ["Ga", 0.3333, 0.9999, 0.5548], ["Ga", 0.1666, 0.1654, 0.5552], ["Ga", 0.3343, 0.4992, 0.5549], ["Ga", 0.5007, 0.8321, 0.5555], ["Ga", 0.4989, 0.3343, 0.5548], ["Ga", 0.6652, 0.666, 0.5561], ["Ga", 0.8326, 0.9986, 0.5556], ["Ga", 0.667, 0.1654, 0.5537], ["Ga", 0.8336, 0.5004, 0.5538], ["Ga", 0.0011, 0.8343, 0.5553], ["Ga", 0.0002, 0.3325, 0.555], ["N", 0.0, 0.5, 0.5409], ["N", 0.1667, 0.8333, 0.5409], ["N", 0.0, 0.0, 0.5409], ["N", 0.1667, 0.3333, 0.5409], ["N", 0.3333, 0.6667, 0.5409], ["N", 0.3333, 0.1667, 0.5409], ["N", 0.5, 0.5, 0.5409], ["N", 0.6667, 0.8333, 0.5409], ["N", 0.5, 0.0, 0.5409], ["N", 0.6667, 0.3333, 0.5409], ["N", 0.8333, 0.6667, 0.5409], ["N", 0.8333, 0.1667, 0.5409], ["Ga", 0.0, 0.5, 0.4983], ["Ga", 0.1667, 0.8333, 0.4983], ["Ga", 0.0, 0.0, 0.4983], ["Ga", 0.1667, 0.3333, 0.4983], ["Ga", 0.3333, 0.6667, 0.4983], ["Ga", 0.3333, 0.1667, 0.4983], ["Ga", 0.5, 0.5, 0.4983], ["Ga", 0.6667, 0.8333, 0.4983], ["Ga", 0.5, 0.0, 0.4983], ["Ga", 0.6667, 0.3333, 0.4983], ["Ga", 0.8333, 0.6667, 0.4983], ["Ga", 0.8333, 0.1667, 0.4983], ["N", 0.1667, 0.6667, 0.4843], ["N", 0.3333, 1.0, 0.4843], ["N", 0.1667, 0.1667, 0.4843], ["N", 0.3333, 0.5, 0.4843], ["N", 0.5, 0.8333, 0.4843], ["N", 0.5, 0.3333, 0.4843], ["N", 0.6667, 0.6667, 0.4843], ["N", 0.8333, 1.0, 0.4843], ["N", 0.6667, 0.1667, 0.4843], ["N", 0.8333, 0.5, 0.4843], ["N", 0.0, 0.8333, 0.4843], ["N", 1.0, 0.3333, 0.4843], ["Ga", 0.1667, 0.6667, 0.4417], ["Ga", 0.3333, 1.0, 0.4417], ["Ga", 0.1667, 0.1667, 0.4417], ["Ga", 0.3333, 0.5, 0.4417], ["Ga", 0.5, 0.8333, 0.4417], ["Ga", 0.5, 0.3333, 0.4417], ["Ga", 0.6667, 0.6667, 0.4417], ["Ga", 0.8333, 1.0, 0.4417], ["Ga", 0.6667, 0.1667, 0.4417], ["Ga", 0.8333, 0.5, 0.4417], ["Ga", 0.0, 0.8333, 0.4417], ["Ga", 1.0, 0.3333, 0.4417], ["N", 0.0, 0.5, 0.4277], ["N", 0.1667, 0.8333, 0.4277], ["N", 0.0, 0.0, 0.4277], ["N", 0.1667, 0.3333, 0.4277], ["N", 0.3333, 0.6667, 0.4277], ["N", 0.3333, 0.1667, 0.4277], ["N", 0.5, 0.5, 0.4277], ["N", 0.6667, 0.8333, 0.4277], ["N", 0.5, 0.0, 0.4277], ["N", 0.6667, 0.3333, 0.4277], ["N", 0.8333, 0.6667, 0.4277], ["N", 0.8333, 0.1667, 0.4277], ["Ga", 0.0, 0.5, 0.3851], ["Ga", 0.1667, 0.8333, 0.3851], ["Ga", 0.0, 0.0, 0.3851], ["Ga", 0.1667, 0.3333, 0.3851], ["Ga", 0.3333, 0.6667, 0.3851], ["Ga", 0.3333, 0.1667, 0.3851], ["Ga", 0.5, 0.5, 0.3851], ["Ga", 0.6667, 0.8333, 0.3851], ["Ga", 0.5, 0.0, 0.3851], ["Ga", 0.6667, 0.3333, 0.3851], ["Ga", 0.8333, 0.6667, 0.3851], ["Ga", 0.8333, 0.1667, 0.3851], ["N", 0.1667, 0.6667, 0.3711], ["N", 0.3333, 1.0, 0.3711], ["N", 0.1667, 0.1667, 0.3711], ["N", 0.3333, 0.5, 0.3711], ["N", 0.5, 0.8333, 0.3711], ["N", 0.5, 0.3333, 0.3711], ["N", 0.6667, 0.6667, 0.3711], ["N", 0.8333, 1.0, 0.3711], ["N", 0.6667, 0.1667, 0.3711], ["N", 0.8333, 0.5, 0.3711], ["N", 0.0, 0.8333, 0.3711], ["N", 1.0, 0.3333, 0.3711], ["H", 0.3333, 1.0, 0.3489], ["H", 0.1667, 0.1667, 0.3489], ["H", 0.3333, 0.5, 0.3489], ["H", 0.5, 0.8333, 0.3489], ["H", 0.6667, 0.6667, 0.3489], ["H", 0.6667, 0.1667, 0.3489], ["H", 0.8333, 0.5, 0.3489], ["H", 0.0, 0.8333, 0.3489], ["H", 1.0, 0.3333, 0.3489], ["Ga", 0.9986, 0.5028, 0.0075], ["Ga", 0.1682, 0.8366, 0.9994], ["Ga", 0.0002, 0.0009, 0.9984], ["Ga", 0.166, 0.3363, 0.0003], ["Ga", 0.3366, 0.6693, 0.0029], ["Ga", 0.3329, 0.177, 0.0001], ["Ga", 0.5039, 0.5055, 1.0], ["Ga", 0.6642, 0.8361, 0.0015], ["Ga", 0.493, 0.0053, 0.992], ["Ga", 0.6664, 0.3338, 0.9993], ["Ga", 0.8323, 0.6729, 0.0012], ["Ga", 0.8292, 0.1643, 0.9979], ["N", 0.1677, 0.6684, 0.0144], ["N", 0.3329, 0.0063, 0.0123], ["N", 0.1608, 0.1685, 0.0143], ["N", 0.3337, 0.5003, 0.0148], ["N", 0.4991, 0.8433, 0.0134], ["N", 0.5055, 0.3406, 0.0145], ["N", 0.6653, 0.6705, 0.0152], ["N", 0.8335, 0.0018, 0.0133], ["N", 0.6627, 0.1645, 0.0119], ["N", 0.8319, 0.5029, 0.0143], ["N", 0.0024, 0.8361, 0.0141], ["N", 0.9967, 0.3332, 0.0129], ["Ga", 0.1683, 0.6689, 0.0577], ["Ga", 0.335, 0.0014, 0.0552], ["Ga", 0.1658, 0.166, 0.0565], ["Ga", 0.3339, 0.4995, 0.057], ["Ga", 0.501, 0.837, 0.056], ["Ga", 0.5008, 0.3343, 0.0566], ["Ga", 0.6658, 0.6668, 0.0571], ["Ga", 0.8341, 0.0003, 0.0561], ["Ga", 0.6649, 0.1649, 0.055], ["Ga", 0.8308, 0.4999, 0.0575], ["Ga", 0.001, 0.8345, 0.0564], ["Ga", 0.9994, 0.3309, 0.057], ["N", 0.0, 0.5, 0.0706], ["N", 0.1667, 0.8333, 0.0706], ["N", 0.0, 0.0, 0.0706], ["N", 0.1667, 0.3333, 0.0706], ["N", 0.3333, 0.6667, 0.0706], ["N", 0.3333, 0.1667, 0.0706], ["N", 0.5, 0.5, 0.0706], ["N", 0.6667, 0.8333, 0.0706], ["N", 0.5, 0.0, 0.0706], ["N", 0.6667, 0.3333, 0.0706], ["N", 0.8333, 0.6667, 0.0706], ["N", 0.8333, 0.1667, 0.0706], ["Ga", 0.0, 0.5, 0.1132], ["Ga", 0.1667, 0.8333, 0.1132], ["Ga", 0.0, 0.0, 0.1132], ["Ga", 0.1667, 0.3333, 0.1132], ["Ga", 0.3333, 0.6667, 0.1132], ["Ga", 0.3333, 0.1667, 0.1132], ["Ga", 0.5, 0.5, 0.1132], ["Ga", 0.6667, 0.8333, 0.1132], ["Ga", 0.5, 0.0, 0.1132], ["Ga", 0.6667, 0.3333, 0.1132], ["Ga", 0.8333, 0.6667, 0.1132], ["Ga", 0.8333, 0.1667, 0.1132], ["N", 0.1667, 0.6667, 0.1272], ["N", 0.3333, 1.0, 0.1272], ["N", 0.1667, 0.1667, 0.1272], ["N", 0.3333, 0.5, 0.1272], ["N", 0.5, 0.8333, 0.1272], ["N", 0.5, 0.3333, 0.1272], ["N", 0.6667, 0.6667, 0.1272], ["N", 0.8333, 1.0, 0.1272], ["N", 0.6667, 0.1667, 0.1272], ["N", 0.8333, 0.5, 0.1272], ["N", 0.0, 0.8333, 0.1272], ["N", 1.0, 0.3333, 0.1272], ["Ga", 0.1667, 0.6667, 0.1698], ["Ga", 0.3333, 1.0, 0.1698], ["Ga", 0.1667, 0.1667, 0.1698], ["Ga", 0.3333, 0.5, 0.1698], ["Ga", 0.5, 0.8333, 0.1698], ["Ga", 0.5, 0.3333, 0.1698], ["Ga", 0.6667, 0.6667, 0.1698], ["Ga", 0.8333, 1.0, 0.1698], ["Ga", 0.6667, 0.1667, 0.1698], ["Ga", 0.8333, 0.5, 0.1698], ["Ga", 0.0, 0.8333, 0.1698], ["Ga", 1.0, 0.3333, 0.1698], ["N", 0.0, 0.5, 0.1838], ["N", 0.1667, 0.8333, 0.1838], ["N", 0.0, 0.0, 0.1838], ["N", 0.1667, 0.3333, 0.1838], ["N", 0.3333, 0.6667, 0.1838], ["N", 0.3333, 0.1667, 0.1838], ["N", 0.5, 0.5, 0.1838], ["N", 0.6667, 0.8333, 0.1838], ["N", 0.5, 0.0, 0.1838], ["N", 0.6667, 0.3333, 0.1838], ["N", 0.8333, 0.6667, 0.1838], ["N", 0.8333, 0.1667, 0.1838], ["Ga", 0.0, 0.5, 0.2264], ["Ga", 0.1667, 0.8333, 0.2264], ["Ga", 0.0, 0.0, 0.2264], ["Ga", 0.1667, 0.3333, 0.2264], ["Ga", 0.3333, 0.6667, 0.2264], ["Ga", 0.3333, 0.1667, 0.2264], ["Ga", 0.5, 0.5, 0.2264], ["Ga", 0.6667, 0.8333, 0.2264], ["Ga", 0.5, 0.0, 0.2264], ["Ga", 0.6667, 0.3333, 0.2264], ["Ga", 0.8333, 0.6667, 0.2264], ["Ga", 0.8333, 0.1667, 0.2264], ["N", 0.1667, 0.6667, 0.2404], ["N", 0.3333, 1.0, 0.2404], ["N", 0.1667, 0.1667, 0.2404], ["N", 0.3333, 0.5, 0.2404], ["N", 0.5, 0.8333, 0.2404], ["N", 0.5, 0.3333, 0.2404], ["N", 0.6667, 0.6667, 0.2404], ["N", 0.8333, 1.0, 0.2404], ["N", 0.6667, 0.1667, 0.2404], ["N", 0.8333, 0.5, 0.2404], ["N", 0.0, 0.8333, 0.2404], ["N", 1.0, 0.3333, 0.2404], ["H", 0.3333, 1.0, 0.2626], ["H", 0.1667, 0.1667, 0.2626], ["H", 0.3333, 0.5, 0.2626], ["H", 0.5, 0.8333, 0.2626], ["H", 0.6667, 0.6667, 0.2626], ["H", 0.6667, 0.1667, 0.2626], ["H", 0.8333, 0.5, 0.2626], ["H", 0.0, 0.8333, 0.2626], ["H", 1.0, 0.3333, 0.2626], ["O", 0.4069, 0.0912, 0.8078], ["O", 0.8326, 0.1548, 0.9577], ["O", 0.3437, 0.2484, 0.7079], ["Y", 0.722, 0.1718, 0.7358], ["Si", 0.7587, 0.7174, 0.8709], ["Y", 0.7053, 0.3647, 0.8591], ["O", 0.6279, 0.1806, 0.6946], ["O", 0.8511, 0.7685, 0.72], ["Y", 0.8505, 0.0312, 0.6857], ["O", 0.9573, 0.4814, 0.6494], ["O", 0.0571, 0.693, 0.8142], ["O", 0.8063, 0.297, 0.8229], ["Si", 0.0063, 0.8059, 0.8212], ["Si", 0.1697, 0.2798, 0.8416], ["N", 0.4725, 0.015, 0.9499], ["O", 0.8887, 0.4123, 0.7454], ["O", 0.7646, 0.4806, 0.689], ["Y", 0.1026, 0.5255, 0.7231], ["Y", 0.1844, 0.6389, 0.8497], ["N", 0.3366, 0.2355, 0.9622], ["O", 0.2906, 0.0264, 0.7591], ["O", 0.5555, 0.4046, 0.8364], ["O", 0.2458, 0.3532, 0.811], ["N", 0.8486, 0.8299, 0.8988], ["Y", 0.0649, 0.9026, 0.7421], ["O", 0.3561, 0.1669, 0.6512], ["O", 0.169, 0.4053, 0.8613], ["Si", 0.3349, 0.3731, 0.9488], ["Si", 0.1729, 0.7973, 0.6851], ["Si", 0.8964, 0.5617, 0.6677], ["O", 0.675, 0.8347, 0.6571], ["O", 0.9878, 0.0179, 0.6531], ["O", 0.0433, 0.0884, 0.7258], ["Y", 0.3681, 0.1263, 0.9281], ["O", 0.695, 0.0221, 0.8987], ["O", 0.9886, 0.9809, 0.9586], ["Y", 0.0018, 0.813, 0.9344], ["Y", 0.4797, 0.8178, 0.6814], ["Si", 0.6562, 0.1584, 0.6611], ["N", 0.8649, 0.7856, 0.8403], ["O", 0.6846, 0.343, 0.9593], ["O", 0.0952, 0.6981, 0.7522], ["Y", 0.5778, 0.517, 0.7968], ["Y", 0.8394, 0.9365, 0.8045], ["Si", 0.5, 0.6828, 0.9472], ["O", 0.2609, 0.2234, 0.8588], ["O", 0.3916, 0.5571, 0.7736], ["O", 0.7085, 0.9818, 0.8337], ["O", 0.8187, 0.6745, 0.9621], ["O", 0.1954, 0.3342, 0.6505], ["N", 0.482, 0.4901, 0.658], ["O", 0.9614, 0.5555, 0.8626], ["O", 0.528, 0.0059, 0.6504], ["Y", 0.8411, 0.1655, 0.8634], ["Y", 0.5695, 0.7884, 0.7515], ["O", 0.012, 0.1433, 0.8367], ["O", 0.6434, 0.8148, 0.9605], ["Y", 0.0422, 0.9989, 0.873], ["O", 0.4784, 0.7176, 0.9141], ["O", 0.1881, 0.9734, 0.9026], ["O", 0.5964, 0.6849, 0.8615], ["O", 0.664, 0.9606, 0.714], ["Y", 0.2782, 0.8375, 0.7845], ["Y", 0.1011, 0.3522, 0.9118], ["O", 0.9319, 0.2309, 0.714], ["Y", 0.1855, 0.1211, 0.6786], ["Y", 0.6075, 0.0855, 0.8087], ["Y", 0.3514, 0.0133, 0.8553], ["Si", 0.3209, 0.4804, 0.6652], ["O", 0.3613, 0.6761, 0.9627], ["O", 0.1659, 0.8088, 0.9598], ["O", 0.5379, 0.295, 0.901], ["O", 0.7693, 0.5299, 0.7838], ["O", 0.0031, 0.88, 0.79], ["Y", 0.5288, 0.3215, 0.6829], ["Y", 0.3135, 0.7926, 0.9292], ["Y", 0.6787, 0.6617, 0.6859], ["O", 0.3424, 0.8372, 0.8827], ["O", 0.0221, 0.6481, 0.6922], ["O", 0.9832, 0.1399, 0.8974], ["Y", 0.6901, 0.1836, 0.9303], ["O", 0.1888, 0.3714, 0.9595], ["O", 0.2556, 0.4693, 0.6979], ["O", 0.2797, 0.7621, 0.7023], ["O", 0.1406, 0.9238, 0.8396], ["O", 0.8739, 0.1095, 0.7661], ["O", 0.5113, 0.6774, 0.7101], ["O", 0.3136, 0.3687, 0.9134], ["O", 0.4977, 0.9105, 0.7733], ["Y", 0.375, 0.4225, 0.7325], ["O", 0.5835, 0.1256, 0.8562], ["O", 0.1341, 0.5703, 0.9031], ["O", 0.198, 0.8157, 0.6507], ["O", 0.8527, 0.6635, 0.6503], ["O", 0.7027, 0.5545, 0.8833], ["Si", 0.2298, 0.4492, 0.7857], ["O", 0.362, 0.8334, 0.8289], ["Y", 0.6951, 0.5074, 0.9327], ["Y", 0.9302, 0.4774, 0.7928], ["Si", 0.4215, 0.1631, 0.7749], ["O", 0.427, 0.3122, 0.7724], ["O", 0.7997, 0.1558, 0.6528], ["Si", 0.9652, 0.5132, 0.8966], ["Y", 0.8228, 0.9752, 0.9303], ["O", 0.682, 0.7517, 0.7839], ["O", 0.5929, 0.49, 0.7222], ["O", 0.9195, 0.5931, 0.9195], ["O", 0.3365, 0.6278, 0.651], ["O", 0.1594, 0.9245, 0.6983], ["O", 0.1657, 0.5379, 0.8014], ["Si", 0.0052, 0.1994, 0.7427], ["Y", 0.8059, 0.561, 0.7369], ["N", 0.1388, 0.3583, 0.7553], ["Y", 0.5468, 0.8559, 0.8703], ["Y", 0.4605, 0.4348, 0.8745], ["O", 0.6519, 0.2881, 0.6457], ["N", 0.8667, 0.3358, 0.8975], ["O", 0.5809, 0.193, 0.7662], ["N", 0.4931, 0.5262, 0.9564]]}, "structure_after_r2scan": {"lattice_angstrom": [[9.567, 5.524, 0.0], [-9.567, 5.524, 0.0], [0.0, 0.0, 45.884]], "sites_fractional": [["Ga", 0.9969, 0.495, 0.6105], ["Ga", 0.17, 0.8297, 0.6118], ["Ga", 0.9994, 0.999, 0.6133], ["Ga", 0.1696, 0.3281, 0.6107], ["Ga", 0.3311, 0.6574, 0.6109], ["Ga", 0.3387, 0.1652, 0.6119], ["Ga", 0.4987, 0.4955, 0.6157], ["Ga", 0.6686, 0.8307, 0.6155], ["Ga", 0.4997, 0.9955, 0.6098], ["Ga", 0.6661, 0.329, 0.6067], ["Ga", 0.8362, 0.6659, 0.6098], ["Ga", 0.8327, 0.1631, 0.6113], ["N", 0.166, 0.661, 0.5975], ["N", 0.3345, 0.9965, 0.5973], ["N", 0.1678, 0.1609, 0.5978], ["N", 0.3356, 0.4951, 0.5969], ["N", 0.5004, 0.8271, 0.5989], ["N", 0.5004, 0.3344, 0.5971], ["N", 0.666, 0.6646, 0.5995], ["N", 0.8315, 0.9958, 0.5986], ["N", 0.6678, 0.1606, 0.5956], ["N", 0.833, 0.4984, 0.5958], ["N", 0.0043, 0.8346, 0.5983], ["N", 0.0004, 0.3286, 0.5983], ["Ga", 0.1669, 0.6662, 0.555], ["Ga", 0.3333, 0.9999, 0.5549], ["Ga", 0.1667, 0.1655, 0.5554], ["Ga", 0.3343, 0.4993, 0.555], ["Ga", 0.5007, 0.8321, 0.5556], ["Ga", 0.4988, 0.3344, 0.555], ["Ga", 0.6652, 0.666, 0.5562], ["Ga", 0.8327, 0.9987, 0.5557], ["Ga", 0.667, 0.1653, 0.5538], ["Ga", 0.8336, 0.5005, 0.5539], ["Ga", 0.0012, 0.8346, 0.5554], ["Ga", 0.0001, 0.3325, 0.5552], ["N", 0.0, 0.5, 0.5409], ["N", 0.1667, 0.8333, 0.5409], ["N", 0.0, 0.0, 0.5409], ["N", 0.1667, 0.3333, 0.5409], ["N", 0.3333, 0.6667, 0.5409], ["N", 0.3333, 0.1667, 0.5409], ["N", 0.5, 0.5, 0.5409], ["N", 0.6667, 0.8333, 0.5409], ["N", 0.5, 0.0, 0.5409], ["N", 0.6667, 0.3333, 0.5409], ["N", 0.8333, 0.6667, 0.5409], ["N", 0.8333, 0.1667, 0.5409], ["Ga", 0.0, 0.5, 0.4983], ["Ga", 0.1667, 0.8333, 0.4983], ["Ga", 0.0, 0.0, 0.4983], ["Ga", 0.1667, 0.3333, 0.4983], ["Ga", 0.3333, 0.6667, 0.4983], ["Ga", 0.3333, 0.1667, 0.4983], ["Ga", 0.5, 0.5, 0.4983], ["Ga", 0.6667, 0.8333, 0.4983], ["Ga", 0.5, 0.0, 0.4983], ["Ga", 0.6667, 0.3333, 0.4983], ["Ga", 0.8333, 0.6667, 0.4983], ["Ga", 0.8333, 0.1667, 0.4983], ["N", 0.1667, 0.6667, 0.4843], ["N", 0.3333, 1.0, 0.4843], ["N", 0.1667, 0.1667, 0.4843], ["N", 0.3333, 0.5, 0.4843], ["N", 0.5, 0.8333, 0.4843], ["N", 0.5, 0.3333, 0.4843], ["N", 0.6667, 0.6667, 0.4843], ["N", 0.8333, 1.0, 0.4843], ["N", 0.6667, 0.1667, 0.4843], ["N", 0.8333, 0.5, 0.4843], ["N", 0.0, 0.8333, 0.4843], ["N", 1.0, 0.3333, 0.4843], ["Ga", 0.1667, 0.6667, 0.4417], ["Ga", 0.3333, 1.0, 0.4417], ["Ga", 0.1667, 0.1667, 0.4417], ["Ga", 0.3333, 0.5, 0.4417], ["Ga", 0.5, 0.8333, 0.4417], ["Ga", 0.5, 0.3333, 0.4417], ["Ga", 0.6667, 0.6667, 0.4417], ["Ga", 0.8333, 1.0, 0.4417], ["Ga", 0.6667, 0.1667, 0.4417], ["Ga", 0.8333, 0.5, 0.4417], ["Ga", 0.0, 0.8333, 0.4417], ["Ga", 1.0, 0.3333, 0.4417], ["N", 0.0, 0.5, 0.4277], ["N", 0.1667, 0.8333, 0.4277], ["N", 0.0, 0.0, 0.4277], ["N", 0.1667, 0.3333, 0.4277], ["N", 0.3333, 0.6667, 0.4277], ["N", 0.3333, 0.1667, 0.4277], ["N", 0.5, 0.5, 0.4277], ["N", 0.6667, 0.8333, 0.4277], ["N", 0.5, 0.0, 0.4277], ["N", 0.6667, 0.3333, 0.4277], ["N", 0.8333, 0.6667, 0.4277], ["N", 0.8333, 0.1667, 0.4277], ["Ga", 0.0, 0.5, 0.3851], ["Ga", 0.1667, 0.8333, 0.3851], ["Ga", 0.0, 0.0, 0.3851], ["Ga", 0.1667, 0.3333, 0.3851], ["Ga", 0.3333, 0.6667, 0.3851], ["Ga", 0.3333, 0.1667, 0.3851], ["Ga", 0.5, 0.5, 0.3851], ["Ga", 0.6667, 0.8333, 0.3851], ["Ga", 0.5, 0.0, 0.3851], ["Ga", 0.6667, 0.3333, 0.3851], ["Ga", 0.8333, 0.6667, 0.3851], ["Ga", 0.8333, 0.1667, 0.3851], ["N", 0.1667, 0.6667, 0.3711], ["N", 0.3333, 1.0, 0.3711], ["N", 0.1667, 0.1667, 0.3711], ["N", 0.3333, 0.5, 0.3711], ["N", 0.5, 0.8333, 0.3711], ["N", 0.5, 0.3333, 0.3711], ["N", 0.6667, 0.6667, 0.3711], ["N", 0.8333, 1.0, 0.3711], ["N", 0.6667, 0.1667, 0.3711], ["N", 0.8333, 0.5, 0.3711], ["N", 0.0, 0.8333, 0.3711], ["N", 1.0, 0.3333, 0.3711], ["H", 0.3333, 1.0, 0.3489], ["H", 0.1667, 0.1667, 0.3489], ["H", 0.3333, 0.5, 0.3489], ["H", 0.5, 0.8333, 0.3489], ["H", 0.6667, 0.6667, 0.3489], ["H", 0.6667, 0.1667, 0.3489], ["H", 0.8333, 0.5, 0.3489], ["H", 0.0, 0.8333, 0.3489], ["H", 1.0, 0.3333, 0.3489], ["Ga", 0.9996, 0.5039, 0.0072], ["Ga", 0.1691, 0.8373, 0.9993], ["Ga", 0.0006, 0.0016, 0.9984], ["Ga", 0.1669, 0.3373, 0.0002], ["Ga", 0.3373, 0.6701, 0.0028], ["Ga", 0.3337, 0.1784, 0.9995], ["Ga", 0.5048, 0.507, 0.9999], ["Ga", 0.665, 0.837, 0.0016], ["Ga", 0.4937, 0.0063, 0.9919], ["Ga", 0.6673, 0.3349, 0.9991], ["Ga", 0.8329, 0.6734, 0.0012], ["Ga", 0.8298, 0.1652, 0.9979], ["N", 0.1689, 0.6694, 0.0145], ["N", 0.3334, 0.0077, 0.0122], ["N", 0.1618, 0.1696, 0.0141], ["N", 0.3345, 0.5012, 0.0148], ["N", 0.5, 0.8437, 0.0135], ["N", 0.5062, 0.3418, 0.0143], ["N", 0.666, 0.6715, 0.0152], ["N", 0.8341, 0.0026, 0.0134], ["N", 0.6639, 0.166, 0.012], ["N", 0.833, 0.5037, 0.0144], ["N", 0.0031, 0.8368, 0.0141], ["N", 0.9977, 0.3342, 0.013], ["Ga", 0.1685, 0.669, 0.0575], ["Ga", 0.335, 0.0018, 0.055], ["Ga", 0.1659, 0.1661, 0.0562], ["Ga", 0.334, 0.4996, 0.0569], ["Ga", 0.501, 0.8371, 0.0559], ["Ga", 0.5008, 0.3345, 0.0563], ["Ga", 0.6658, 0.6669, 0.057], ["Ga", 0.834, 0.0003, 0.056], ["Ga", 0.6648, 0.1649, 0.0549], ["Ga", 0.8308, 0.4999, 0.0573], ["Ga", 0.001, 0.8346, 0.0562], ["Ga", 0.9994, 0.331, 0.0568], ["N", 0.0, 0.5, 0.0706], ["N", 0.1667, 0.8333, 0.0706], ["N", 0.0, 0.0, 0.0706], ["N", 0.1667, 0.3333, 0.0706], ["N", 0.3333, 0.6667, 0.0706], ["N", 0.3333, 0.1667, 0.0706], ["N", 0.5, 0.5, 0.0706], ["N", 0.6667, 0.8333, 0.0706], ["N", 0.5, 0.0, 0.0706], ["N", 0.6667, 0.3333, 0.0706], ["N", 0.8333, 0.6667, 0.0706], ["N", 0.8333, 0.1667, 0.0706], ["Ga", 0.0, 0.5, 0.1132], ["Ga", 0.1667, 0.8333, 0.1132], ["Ga", 0.0, 0.0, 0.1132], ["Ga", 0.1667, 0.3333, 0.1132], ["Ga", 0.3333, 0.6667, 0.1132], ["Ga", 0.3333, 0.1667, 0.1132], ["Ga", 0.5, 0.5, 0.1132], ["Ga", 0.6667, 0.8333, 0.1132], ["Ga", 0.5, 0.0, 0.1132], ["Ga", 0.6667, 0.3333, 0.1132], ["Ga", 0.8333, 0.6667, 0.1132], ["Ga", 0.8333, 0.1667, 0.1132], ["N", 0.1667, 0.6667, 0.1272], ["N", 0.3333, 1.0, 0.1272], ["N", 0.1667, 0.1667, 0.1272], ["N", 0.3333, 0.5, 0.1272], ["N", 0.5, 0.8333, 0.1272], ["N", 0.5, 0.3333, 0.1272], ["N", 0.6667, 0.6667, 0.1272], ["N", 0.8333, 1.0, 0.1272], ["N", 0.6667, 0.1667, 0.1272], ["N", 0.8333, 0.5, 0.1272], ["N", 0.0, 0.8333, 0.1272], ["N", 1.0, 0.3333, 0.1272], ["Ga", 0.1667, 0.6667, 0.1698], ["Ga", 0.3333, 1.0, 0.1698], ["Ga", 0.1667, 0.1667, 0.1698], ["Ga", 0.3333, 0.5, 0.1698], ["Ga", 0.5, 0.8333, 0.1698], ["Ga", 0.5, 0.3333, 0.1698], ["Ga", 0.6667, 0.6667, 0.1698], ["Ga", 0.8333, 1.0, 0.1698], ["Ga", 0.6667, 0.1667, 0.1698], ["Ga", 0.8333, 0.5, 0.1698], ["Ga", 0.0, 0.8333, 0.1698], ["Ga", 1.0, 0.3333, 0.1698], ["N", 0.0, 0.5, 0.1838], ["N", 0.1667, 0.8333, 0.1838], ["N", 0.0, 0.0, 0.1838], ["N", 0.1667, 0.3333, 0.1838], ["N", 0.3333, 0.6667, 0.1838], ["N", 0.3333, 0.1667, 0.1838], ["N", 0.5, 0.5, 0.1838], ["N", 0.6667, 0.8333, 0.1838], ["N", 0.5, 0.0, 0.1838], ["N", 0.6667, 0.3333, 0.1838], ["N", 0.8333, 0.6667, 0.1838], ["N", 0.8333, 0.1667, 0.1838], ["Ga", 0.0, 0.5, 0.2264], ["Ga", 0.1667, 0.8333, 0.2264], ["Ga", 0.0, 0.0, 0.2264], ["Ga", 0.1667, 0.3333, 0.2264], ["Ga", 0.3333, 0.6667, 0.2264], ["Ga", 0.3333, 0.1667, 0.2264], ["Ga", 0.5, 0.5, 0.2264], ["Ga", 0.6667, 0.8333, 0.2264], ["Ga", 0.5, 0.0, 0.2264], ["Ga", 0.6667, 0.3333, 0.2264], ["Ga", 0.8333, 0.6667, 0.2264], ["Ga", 0.8333, 0.1667, 0.2264], ["N", 0.1667, 0.6667, 0.2404], ["N", 0.3333, 1.0, 0.2404], ["N", 0.1667, 0.1667, 0.2404], ["N", 0.3333, 0.5, 0.2404], ["N", 0.5, 0.8333, 0.2404], ["N", 0.5, 0.3333, 0.2404], ["N", 0.6667, 0.6667, 0.2404], ["N", 0.8333, 1.0, 0.2404], ["N", 0.6667, 0.1667, 0.2404], ["N", 0.8333, 0.5, 0.2404], ["N", 0.0, 0.8333, 0.2404], ["N", 1.0, 0.3333, 0.2404], ["H", 0.3333, 1.0, 0.2626], ["H", 0.1667, 0.1667, 0.2626], ["H", 0.3333, 0.5, 0.2626], ["H", 0.5, 0.8333, 0.2626], ["H", 0.6667, 0.6667, 0.2626], ["H", 0.6667, 0.1667, 0.2626], ["H", 0.8333, 0.5, 0.2626], ["H", 0.0, 0.8333, 0.2626], ["H", 1.0, 0.3333, 0.2626], ["O", 0.4095, 0.0888, 0.8073], ["O", 0.8318, 0.1558, 0.9578], ["O", 0.3444, 0.25, 0.7081], ["Y", 0.7226, 0.1722, 0.7358], ["Si", 0.7612, 0.7183, 0.8709], ["Y", 0.71, 0.3674, 0.8586], ["O", 0.6287, 0.182, 0.6947], ["O", 0.85, 0.7708, 0.7201], ["Y", 0.8527, 0.032, 0.686], ["O", 0.9569, 0.4826, 0.6494], ["O", 0.06, 0.6959, 0.8142], ["O", 0.8112, 0.3004, 0.8226], ["Si", 0.0092, 0.8087, 0.8213], ["Si", 0.1683, 0.2802, 0.8416], ["N", 0.4735, 0.0159, 0.9502], ["O", 0.8879, 0.4124, 0.745], ["O", 0.7639, 0.484, 0.6888], ["Y", 0.1013, 0.524, 0.7231], ["Y", 0.1844, 0.6402, 0.8494], ["N", 0.3381, 0.2364, 0.9614], ["O", 0.2921, 0.0239, 0.7588], ["O", 0.5595, 0.4057, 0.836], ["O", 0.2492, 0.3581, 0.8116], ["N", 0.8496, 0.8302, 0.8991], ["Y", 0.0651, 0.9022, 0.7426], ["O", 0.3559, 0.1664, 0.6513], ["O", 0.1557, 0.3999, 0.861], ["Si", 0.3365, 0.3754, 0.9485], ["Si", 0.1732, 0.7978, 0.6851], ["Si", 0.8967, 0.5638, 0.6677], ["O", 0.6761, 0.8354, 0.6569], ["O", 0.9903, 0.0201, 0.6531], ["O", 0.0439, 0.0884, 0.7263], ["Y", 0.3713, 0.1271, 0.9275], ["O", 0.698, 0.0256, 0.8985], ["O", 0.9881, 0.9811, 0.9588], ["Y", 0.0023, 0.8145, 0.9344], ["Y", 0.4814, 0.8187, 0.6816], ["Si", 0.6569, 0.1598, 0.6612], ["N", 0.8674, 0.787, 0.8404], ["O", 0.6864, 0.3448, 0.9593], ["O", 0.0943, 0.6945, 0.7524], ["Y", 0.5783, 0.5156, 0.7964], ["Y", 0.8402, 0.9358, 0.8048], ["Si", 0.5015, 0.6853, 0.9474], ["O", 0.2611, 0.2283, 0.8595], ["O", 0.3923, 0.5576, 0.7733], ["O", 0.7111, 0.9836, 0.834], ["O", 0.8193, 0.6739, 0.9622], ["O", 0.1954, 0.3356, 0.6506], ["N", 0.4817, 0.4903, 0.6581], ["O", 0.9632, 0.5597, 0.8628], ["O", 0.5285, 0.007, 0.6505], ["Y", 0.8466, 0.1693, 0.863], ["Y", 0.5781, 0.7926, 0.7512], ["O", 0.0133, 0.1411, 0.8362], ["O", 0.6451, 0.8168, 0.9608], ["Y", 0.0446, 0.9996, 0.8731], ["O", 0.4829, 0.7212, 0.9143], ["O", 0.1891, 0.9726, 0.9028], ["O", 0.5986, 0.6844, 0.8618], ["O", 0.6656, 0.9625, 0.7133], ["Y", 0.2833, 0.8369, 0.7842], ["Y", 0.1022, 0.3532, 0.9115], ["O", 0.9336, 0.2319, 0.7143], ["Y", 0.1869, 0.1207, 0.679], ["Y", 0.6132, 0.0892, 0.8086], ["Y", 0.3546, 0.0118, 0.8546], ["Si", 0.3213, 0.4813, 0.6653], ["O", 0.3627, 0.6794, 0.9628], ["O", 0.1655, 0.8082, 0.9599], ["O", 0.5405, 0.297, 0.9006], ["O", 0.771, 0.5308, 0.7835], ["O", 0.0046, 0.8821, 0.7901], ["Y", 0.5288, 0.3221, 0.6831], ["Y", 0.3127, 0.7926, 0.9288], ["Y", 0.6794, 0.6621, 0.6861], ["O", 0.3466, 0.8392, 0.8827], ["O", 0.0216, 0.6497, 0.6922], ["O", 0.9852, 0.1405, 0.8976], ["Y", 0.6925, 0.1864, 0.9298], ["O", 0.1901, 0.3726, 0.9596], ["O", 0.2572, 0.4708, 0.698], ["O", 0.28, 0.7618, 0.702], ["O", 0.143, 0.927, 0.8397], ["O", 0.8716, 0.108, 0.766], ["O", 0.5132, 0.6793, 0.7101], ["O", 0.3175, 0.3755, 0.9132], ["O", 0.5048, 0.913, 0.773], ["Y", 0.3759, 0.4242, 0.7326], ["O", 0.5863, 0.1283, 0.8559], ["O", 0.1361, 0.5721, 0.9034], ["O", 0.1975, 0.8174, 0.6507], ["O", 0.8541, 0.666, 0.6501], ["O", 0.7061, 0.5552, 0.8832], ["Si", 0.2314, 0.4513, 0.7858], ["O", 0.362, 0.8342, 0.8287], ["Y", 0.6976, 0.5092, 0.9323], ["Y", 0.934, 0.4812, 0.7921], ["Si", 0.4222, 0.1615, 0.7747], ["O", 0.4248, 0.3093, 0.7725], ["O", 0.7999, 0.1559, 0.653], ["Si", 0.9675, 0.5155, 0.8967], ["Y", 0.8239, 0.9775, 0.93], ["O", 0.6836, 0.7504, 0.7841], ["O", 0.5935, 0.4912, 0.7226], ["O", 0.9219, 0.5946, 0.9198], ["O", 0.3372, 0.629, 0.6511], ["O", 0.1603, 0.9248, 0.6987], ["O", 0.1696, 0.5425, 0.8014], ["Si", 0.0053, 0.1991, 0.7431], ["Y", 0.8063, 0.5617, 0.7369], ["N", 0.1376, 0.3574, 0.756], ["Y", 0.5506, 0.8568, 0.8704], ["Y", 0.4649, 0.4339, 0.8743], ["O", 0.6525, 0.2895, 0.6458], ["N", 0.8689, 0.3383, 0.8975], ["O", 0.5819, 0.1941, 0.7659], ["N", 0.4939, 0.5287, 0.9567]]}, "definitions": "The barrier for holes is the channel's valence edge less the insulator's, and that for electrons is the insulator's conduction edge less the channel's. By our own rule, the glass's valence edge passes over one filled level for every 20 anions, which in oxides usually puts it 0.2 to 0.7 eV under the highest, and with nitrogen can put it further. Its conduction edge passes over up to as many empty levels that are spread over fewer than ten atoms.", "run_times": ["r²SCAN and HSE06 on the channel's crystal (4 atoms): 11 s on 16 vCPUs (Intel Xeon).", "melt, quench and vibrations of the glass with PET-MAD, 6 runs (103 atoms): 1,673 to 2,345 s each on 4 vCPUs (AMD EPYC).", "r²SCAN relaxation of the glass in the DFT code, 6 runs (103 atoms): 147 to 451 s each on 16 vCPUs (AMD EPYC, Intel Xeon).", "levels of the glass in the DFT code, once with HSE06 and twice with dielectric-dependent PBE0, 6 runs (103 atoms): 207 to 325 s each on 16 vCPUs (AMD EPYC, Intel Xeon).", "melt and quench of the insulator on the channel with PET-MAD, 10 runs (287 atoms): 1,504 to 4,053 s each on 16 vCPUs (AMD EPYC).", "r²SCAN relaxation of the stack in the DFT code, 10 runs (377 atoms): 368 to 850 s each on 16 vCPUs (AMD EPYC, Intel Xeon)."]}